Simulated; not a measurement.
{"formula": "Ag6GeO4(SO4)", "space_group": "I4_1/amd", "property": "optical response and colour of a metal", "method": {"name": "r²SCAN", "program": "dft", "known_error": "In our tests on 21 metals, its reflectance near 633 nm missed the measured one by 4 percentage points in the median, but by 19 to 28 in copper, TiN and AuAl₂, and in an earlier test by 38 in VN."}, "notes": ["The spectrum is that of independent particles, without local fields or spin–orbit coupling. The free electrons' damping isn't calculated, but taken as 0.1 eV. The transitions between bands are smeared by 0.1 eV, and their lifetimes, which would smooth peaks and dips, are left out.", "A reflectance is a flat surface's at normal incidence, and the colour is that of its mirror reflection in daylight. They and ε are means over polarisations. The film is free-standing and has that mean ε, and the sunlight is AM1.5G. The sphere is far smaller than the wavelength, and a value for a range is a mean over photon energy.", "r²SCAN puts the filled d bands of Ag too high, so any transitions from them begin too low, in a true metal by some tenths of an eV.", "The remaining notes are on the crystal's structure and ground state.", "r²SCAN puts Cu's and Ag's filled d levels too high, so such a compound's gap is typically 0.8 to 1.5 eV too narrow, and can close."], "caution": "Some of these results are doubtful; see the notes after them.", "structure": {"origin_choice": 2, "cell": {"a": 6.981, "c": 18.296}, "sites": [["Ag", "8e", 0, 0.25, 0.1076], ["Ag", "16f", 0.2096, 0, 0], ["Ge", "4a", 0, 0.75, 0.125], ["S", "4b", 0, 0.25, 0.375], ["O", "16h", 0, 0.0413, 0.8209], ["O", "16h", 0, 0.0758, 0.4217]], "relaxed_in": "r²SCAN", "starting_structure": "a measured one from the Crystallography Open Database"}, "values": {"unscreened_plasma_energy_of_free_electrons_eV": null, "polarisation_of_plasmon_and_onset": "none, as they are those of the mean ε", "lowest_plasmon_eV": null, "interband_onset_eV": 1.29, "reflectance_percent": {"450 nm": 21, "550 nm": 19, "633 nm": 19, "650 nm": 19}, "permittivity_at_633_nm": {"ε1": 6.3, "ε2": 1.1}, "interband_ε2": {"0.5 eV": 0.01, "0.75 eV": 0.02, "1 eV": 0.19, "1.25 eV": 0.83, "1.5 eV": 1.4, "2 eV": 1.3, "3 eV": 2.7, "5 eV": 2.9}, "colour_CIELAB": {"L*": 51, "a*": 0, "b*": -3, "C*": 3}, "sunlight_absorbed_by_an_opaque_piece_percent": 82, "daylight_through_a_10_nm_film_percent": 78, "width_of_hyperbolic_range_eV": 0.0, "absorption_of_a_small_sphere_in_water_um2_per_um3": {"400 to 700 nm": 6.7, "700 to 1350 nm": 1.4}, "mean_interband_ε2_from_800_to_2500_nm": 0.5}, "ground_state": {"method": "r²SCAN", "program": "dft", "energy_above_hull_meV_per_atom": 0, "magnetic_order": "none"}, "notes_on_the_results": {"notes": ["In this method it is a semimetal, whose few free carriers depend on how the Fermi level is smeared. Their plasma energy comes out about 0.2 eV, which is too rough to count as a value, and the plasmon gets none either.", "Up to 8 eV, the mean ε₂ of the transitions between bands has 5 peaks, of which the lowest in energy and the most prominent are 1.5 at 1.4 eV, 3.4 at 2.8 eV, 3.2 at 4.4 eV and 3.4 at 7.3 eV. It first reaches 1 at 1.29 eV.", "At 633 nm, depending on the polarisation, it reflects 18% across c and 21% along c, a contrast of 2 points by the unrounded values.", "Between 0.5 and 5 eV, a small sphere of it in water absorbs with its most prominent peak at 2.96 eV, where its cross-section for each volume is 14 μm² per μm³ and ε is 3.7 + 3.2i for the polarisation that absorbs most. By 5 eV that cross-section has risen further, to 26. The sphere's plasmon needs ε₁ near −3.5 and a small ε₂."]}, "run_times": {"this_property": ["r²SCAN single point with independent-particle optics (32 atoms, 147 k-points, 137 empty bands): 31 min on 16 vCPUs (AMD EPYC)."]}}